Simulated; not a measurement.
{"formula": "BaRu4Si4", "space_group": "P4_2/n", "property": "electric field gradients and quadrupole couplings", "method": {"name": "r²SCAN", "program": "dft", "known_error": "In our tests on 74 crystals, 83 quadrupole couplings of various elements lay typically 10% from the measured ones, and within 25% four times in five, though small ones can be far off."}, "notes": ["The gradients are for atoms at rest. Vzz is the tensor's principal value of largest size. A coupling is the size of eQVzz/h, for the isotope's tabulated quadrupole moment Q (Stone, IAEA, INDC(NDS)-0833, 2021)."], "caution": "Some of these results are doubtful; see the notes after them.", "values": {"sites": {"Ba": {"Vzz_1e21_V_per_m2": 15.2, "asymmetry": 0.0, "Vzz_axis": "along c", "isotope": "137Ba", "quadrupole_coupling_size_MHz": 86.6, "highest_NQR_line_MHz": 43.3}, "Ru": {"Vzz_1e21_V_per_m2": 2.37, "asymmetry": 0.88, "isotope": "101Ru", "quadrupole_coupling_size_MHz": 26.4, "highest_NQR_line_MHz": 7.11}, "Si": {"Vzz_1e21_V_per_m2": 4.99, "asymmetry": 0.88}}}, "structure": {"origin_choice": 2, "cell": {"a": 8.193, "c": 4.578}, "sites": [["Ba", "2a", 0.25, 0.25, 0.25], ["Ru", "8g", 0.1179, 0.6254, 0.1643], ["Si", "8g", 0.0535, 0.9002, 0.1695]], "relaxed_in": "r²SCAN", "starting_structure": "a calculated one from the Alexandria database"}, "ground_state": {"method": "r²SCAN", "program": "dft", "energy_above_hull_meV_per_atom": 96, "magnetic_order": "none"}, "notes_on_the_results": {"notes": ["At Ru and Si, a coarser mesh of k-points may change the gradient by up to a quarter, or by 0.04 × 10²¹ V/m² where it is small.", "Where the asymmetry is near 1, Vzz's sign and axis say little."]}, "run_times": {"this_property": ["r²SCAN single point with electric field gradients, 2 runs (18 atoms): 14 s (300 k-points) and 21 s (576 k-points) on 16 vCPUs (Intel Xeon)."]}}